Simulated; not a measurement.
{"material": "amorphous SiO₂/largely crystalline HfO₂ with an oxide layer of 75% Y and 25% P", "family": "dipole layers between amorphous silica and largely crystalline hafnia", "design": {"dopant": "P", "codopant": "Y", "share": 75}, "added_cations_1e14_per_cm2": {"P": 1.81, "Y": 5.44}, "method": "Learned potentials made this structure. NEP89 quenched the two films, and PET-MAD relaxed them, and then, with every mass set to 25 u, melted the middle of the stack at 5000 K, held it at 3200 K for 4.5 ps, cooled it to 1400 K in 9 ps and then to 100 K, and relaxed it. r²SCAN at 500 eV (PAW, Γ point, dipole correction) then relaxed it for up to 12 steps, towards 0.12 eV/Å. Atoms tagged 0 stayed where the potentials put them, and those tagged 2 moved as one body. The undoped stacks' and crystalline oxides' values were calculated beforehand in the DFT code, with the same PAW files. A threshold shift is the vacuum step of a blank, which is the same stack with a layer of HfO₂, less this stack's. In trials with P alone, no chain of bonds joined the silica to the hafnia in 3 of 16 cells. The shift of such a cell is that of two separate faces with the oxide between them, and not of a bonded gate stack.", "check_against_measurements": "This method missed its check: for six elements, differences between mean shifts were 0.32 V off, where 0.25 was allowed and predicting no change gives 0.44. That supports a large change's direction, and not its size. The other quantities are unchecked. No measured shift was compared for P. Measured with Y alone, in other stacks: −0.14 V for 0.1 nm of its oxide, and −0.22 V for 0.7 nm (Zheng et al., IEEE Transactions on Electron Devices, 2022).", "limits": "There is no silicon channel, gate metal or fixed charge, and the layer was put at the interface by hand. The potentials have no explicit long-range electrostatics. PET-MAD's energies favour large dipoles more than r²SCAN's do, so it probably exaggerates differences between layers. The slab's free faces can set its gap. The melt's height is fixed by an assumed volume for each oxide, which the added thickness mostly repeats.", "note": "This is one small glass. Its step scatters from glass to glass by 0.6 to 1.2 V, depending on the layer, so only the mean of many is a prediction. A state's shares are as the DFT code divides it among the atoms, and another division would give other shares.", "zero_of_the_shifts": "The blank only adds HfO₂ to HfO₂, which should shift nothing, yet its vacuum step lies 0.26 ± 0.05 V from that of the stack with no layer, for an unknown cause. So the zero of these shifts is unsure by about that much, and those from the blank were mostly more negative than the measured ones.", "threshold_shift_of_all_cells_V": {"mean": -0.339, "standard_error": 0.076, "cells": 128, "mean_from_the_stack_with_no_layer": -0.074}, "r2SCAN": {"vacuum_step_hafnia_less_silica_eV": -1.218, "slab_gap_eV": 4.088, "highest_filled_state_shares": {"O": 0.95, "Si": 0.0, "Hf": 0.05, "Y": 0.01, "P": 0.0}, "lowest_empty_state_shares": {"O": 0.47, "Si": 0.0, "Hf": 0.53, "Y": 0.01, "P": 0.0}, "threshold_shift_V": -0.559, "largest_force_left_eV_per_angstrom": 0.108, "dopants": {"P": {"effective_coordination_number": 3.93, "oxygen_bond_angstrom": 1.537, "share_of_its_oxygens_on_Si": 0.12, "share_of_its_oxygens_on_Hf": 0.25}, "Y": {"effective_coordination_number": 5.13, "oxygen_bond_angstrom": 2.269, "share_of_its_oxygens_on_Si": 0.12, "share_of_its_oxygens_on_Hf": 0.68}}, "Si_O_Si_bridges": 44, "oxygens_on_one_Si": 8, "O_O_bonds": 0}, "structure_from_the_learned_potentials": {"cell_angstrom": [10.5, 10.5, 30.0], "elements": "O O Si O Si Si Si O O O O Si O O O O O O O Si O Si O Si O Si Si O O Si O Si O O O O O Si O O Si O Si Si O O Si O O O O Si Si O O O Si O Si O O O O O O O O Si O Si Si O O O O O Hf O O Hf Hf Hf O O Hf O O O O O Hf O O Hf Hf Hf Hf O O O O O Hf O Hf O O O Hf O O O O O O O Hf Hf Hf Hf Hf O Hf Hf O O O O O O Hf O O Hf O O O Hf O O Hf O O O O Y O O O O O O Y Y P O O Y O O O Y P O Y O", "tags": "1010111001001001011010101001001001000011101110100000010011100111011000101121211111112112222112121211112112212112222211111121211111112111122111111111111111111111111111", "positions_angstrom": [[3.382, 1.204, 9.978], [4.858, 1.587, 7.658], [4.913, 6.738, 9.542], [4.294, 5.002, 6.736], [0.263, 4.788, 11.561], [3.198, 1.677, 11.52], [4.95, 3.94, 13.744], [9.667, 4.363, 6.14], [8.791, 8.791, 8.284], [1.739, 5.422, 11.456], [9.619, 6.216, 7.804], [8.195, 3.984, 6.761], [4.144, 5.724, 10.548], [8.882, 0.385, 5.189], [7.023, 5.058, 6.405], [10.161, 4.441, 10.104], [2.601, 3.229, 5.924], [4.426, 0.963, 12.3], [0.083, 1.682, 14.451], [2.325, 1.642, 6.025], [9.711, 5.918, 12.191], [7.65, 1.052, 6.035], [1.761, 1.318, 12.212], [9.894, 7.629, 8.54], [5.989, 4.93, 14.524], [5.708, 5.776, 6.993], [1.197, 8.036, 6.264], [8.139, 8.142, 11.606], [0.794, 8.129, 7.862], [0.125, 5.529, 6.71], [6.524, 0.988, 13.853], [8.999, 10.402, 8.289], [2.305, 1.253, 7.628], [4.22, 2.849, 14.615], [0.942, 1.291, 5.282], [7.701, 0.554, 7.587], [5.988, 5.991, 8.58], [3.509, 1.893, 8.535], [9.324, 7.19, 14.709], [5.756, 7.772, 10.435], [3.255, 4.88, 11.59], [0.524, 9.231, 5.412], [5.946, 0.394, 12.472], [0.374, 1.873, 12.906], [0.555, 5.716, 16.842], [8.339, 3.732, 8.358], [9.614, 7.496, 11.651], [3.242, 3.494, 8.544], [4.696, 9.592, 7.101], [5.389, 7.23, 6.331], [7.774, 2.646, 5.982], [4.857, 0.524, 6.4], [4.173, 8.086, 7.009], [6.383, 6.77, 12.88], [3.883, 7.493, 8.502], [3.593, 0.827, 5.416], [8.558, 4.109, 9.912], [6.187, 7.96, 18.706], [6.541, 8.009, 11.817], [1.544, 5.079, 7.37], [6.196, 0.616, 5.501], [1.241, 6.698, 14.177], [3.31, 3.285, 11.411], [10.171, 7.5, 10.139], [0.556, 6.672, 5.643], [9.203, 0.394, 9.801], [7.67, 5.13, 10.777], [10.387, 0.167, 5.769], [2.803, 8.039, 6.148], [2.924, 4.26, 7.14], [8.506, 1.191, 11.009], [10.269, 0.291, 7.379], [5.844, 1.518, 19.04], [7.212, 9.85, 20.275], [6.132, 4.545, 22.987], [8.727, 1.298, 18.202], [1.857, 6.291, 23.964], [7.605, 2.848, 20.405], [3.849, 8.462, 19.979], [9.119, 4.901, 19.962], [5.043, 6.273, 19.161], [5.383, 6.916, 14.862], [5.542, 4.291, 18.68], [8.489, 8.097, 21.945], [9.542, 1.042, 23.742], [8.52, 0.976, 22.014], [1.265, 8.428, 18.273], [6.131, 1.044, 22.994], [8.328, 2.792, 24.089], [3.187, 8.043, 23.925], [7.02, 6.297, 22.369], [3.625, 0.823, 20.047], [8.386, 4.49, 18.072], [1.858, 9.788, 23.968], [4.052, 8.033, 22.07], [7.021, 2.793, 22.369], [1.375, 3.185, 20.473], [8.326, 6.287, 24.084], [9.792, 6.75, 19.38], [7.455, 6.266, 20.339], [0.82, 1.168, 20.585], [9.878, 9.669, 19.683], [9.544, 4.543, 23.729], [5.833, 9.279, 12.486], [7.409, 4.907, 12.841], [3.183, 1.04, 23.915], [0.106, 2.784, 23.026], [6.88, 6.839, 16.162], [7.021, 9.794, 22.372], [8.59, 4.637, 21.989], [2.784, 6.317, 22.164], [8.326, 9.788, 24.095], [0.105, 6.29, 23.028], [0.105, 9.788, 23.037], [6.13, 8.044, 22.996], [0.818, 4.538, 24.802], [4.09, 4.582, 22.125], [4.126, 1.028, 22.136], [5.32, 9.904, 19.385], [7.32, 2.726, 18.271], [4.294, 2.753, 19.225], [2.145, 2.874, 18.637], [9.543, 8.043, 23.738], [8.364, 8.125, 19.656], [3.185, 4.544, 23.914], [2.619, 9.712, 22.08], [0.323, 3.482, 12.509], [5.558, 10.126, 17.406], [3.818, 6.297, 15.758], [8.519, 4.168, 14.339], [1.232, 6.478, 18.541], [5.105, 9.828, 21.626], [0.817, 1.043, 24.811], [6.958, 8.892, 16.619], [8.27, 10.223, 15.848], [5.085, 6.269, 21.254], [8.64, 8.329, 17.666], [1.856, 2.79, 23.962], [0.816, 8.037, 24.809], [3.234, 6.199, 18.517], [9.32, 1.098, 20.114], [2.591, 2.74, 22.134], [3.327, 4.2, 20.318], [5.055, 2.761, 21.46], [3.702, 1.863, 17.254], [1.784, 9.834, 19.906], [7.018, 0.643, 11.281], [6.852, 2.332, 16.339], [1.715, 3.047, 16.192], [9.971, 3.041, 19.874], [5.56, 8.881, 15.132], [3.759, 5.03, 13.162], [10.195, 9.763, 17.056], [5.191, 1.113, 15.682], [2.149, 2.1, 17.261], [10.477, 8.322, 12.764], [8.313, 2.736, 10.716], [8.415, 1.691, 14.822], [0.767, 5.069, 20.123], [9.501, 1.125, 12.297], [0.546, 8.952, 15.16], [8.782, 5.595, 16.127], [0.174, 7.785, 14.276], [5.973, 3.568, 12.52], [2.164, 5.125, 15.349], [1.397, 0.79, 17.453]]}, "structure_after_r2SCAN": {"cell_angstrom": [10.5, 10.5, 30.0], "elements": "O O Si O Si Si Si O O O O Si O O O O O O O Si O Si O Si O Si Si O O Si O Si O O O O O Si O O Si O Si Si O O Si O O O O Si Si O O O Si O Si O O O O O O O O Si O Si Si O O O O O Hf O O Hf Hf Hf O O Hf O O O O O Hf O O Hf Hf Hf Hf O O O O O Hf O Hf O O O Hf O O O O O O O Hf Hf Hf Hf Hf O Hf Hf O O O O O O Hf O O Hf O O O Hf O O Hf O O O O Y O O O O O O Y Y P O O Y O O O Y P O Y O", "tags": "1010111001001001011010101001001001000011101110100000010011100111011000101121211111112112222112121211112112212112222211111121211111112111122111111111111111111111111111", "positions_angstrom": [[3.397, 1.215, 9.982], [4.858, 1.587, 7.658], [4.93, 6.758, 9.539], [4.294, 5.002, 6.736], [0.294, 4.814, 11.541], [3.262, 1.708, 11.523], [5.008, 4.053, 13.72], [9.667, 4.363, 6.14], [8.791, 8.791, 8.284], [1.768, 5.448, 11.424], [9.619, 6.216, 7.804], [8.195, 3.984, 6.761], [4.173, 5.735, 10.53], [8.882, 0.385, 5.189], [7.023, 5.058, 6.405], [10.187, 4.459, 10.086], [2.601, 3.229, 5.924], [4.511, 1.017, 12.279], [0.175, 1.744, 14.46], [2.325, 1.642, 6.025], [9.754, 5.961, 12.174], [7.65, 1.052, 6.035], [1.842, 1.338, 12.239], [9.894, 7.629, 8.54], [6.041, 5.036, 14.509], [5.708, 5.776, 6.993], [1.197, 8.036, 6.264], [8.177, 8.174, 11.553], [0.794, 8.129, 7.862], [0.125, 5.529, 6.71], [6.613, 1.082, 13.832], [8.999, 10.402, 8.289], [2.305, 1.253, 7.628], [4.282, 2.955, 14.579], [0.942, 1.291, 5.282], [7.701, 0.554, 7.587], [5.988, 5.991, 8.58], [3.509, 1.893, 8.535], [9.334, 7.403, 14.622], [5.765, 7.805, 10.428], [3.283, 4.908, 11.575], [0.524, 9.231, 5.412], [6.024, 0.449, 12.476], [0.454, 1.908, 12.908], [0.744, 6.0, 16.824], [8.339, 3.732, 8.358], [9.654, 7.533, 11.622], [3.242, 3.494, 8.544], [4.696, 9.592, 7.101], [5.389, 7.23, 6.331], [7.774, 2.646, 5.982], [4.857, 0.524, 6.4], [4.173, 8.086, 7.009], [6.445, 6.847, 12.874], [3.883, 7.493, 8.502], [3.593, 0.827, 5.416], [8.583, 4.131, 9.905], [6.427, 8.33, 18.681], [6.58, 8.063, 11.79], [1.544, 5.079, 7.37], [6.196, 0.616, 5.501], [1.233, 6.798, 14.123], [3.355, 3.314, 11.408], [10.214, 7.505, 10.119], [0.556, 6.672, 5.643], [9.242, 0.428, 9.785], [7.709, 5.178, 10.748], [10.387, 0.167, 5.769], [2.803, 8.039, 6.148], [2.924, 4.26, 7.14], [8.575, 1.227, 11.01], [10.269, 0.291, 7.379], [6.056, 1.863, 18.954], [7.458, 10.241, 20.203], [6.38, 4.946, 22.91], [8.961, 1.677, 18.108], [2.105, 6.692, 23.887], [7.84, 3.191, 20.322], [4.061, 8.876, 19.917], [9.365, 5.262, 19.892], [5.285, 6.619, 19.087], [5.539, 7.044, 14.887], [5.767, 4.644, 18.6], [8.741, 8.491, 21.864], [9.79, 1.443, 23.665], [8.771, 1.368, 21.938], [1.47, 8.766, 18.181], [6.378, 1.445, 22.918], [8.576, 3.193, 24.012], [3.435, 8.444, 23.849], [7.268, 6.698, 22.292], [3.857, 1.217, 19.999], [8.61, 4.812, 18.027], [2.106, 10.189, 23.891], [4.286, 8.442, 21.988], [7.269, 3.194, 22.293], [1.602, 3.552, 20.437], [8.574, 6.688, 24.008], [10.061, 7.135, 19.392], [7.7, 6.627, 20.276], [1.038, 1.534, 20.549], [10.092, 10.049, 19.541], [9.792, 4.944, 23.652], [5.897, 9.333, 12.481], [7.471, 4.996, 12.819], [3.431, 1.441, 23.838], [0.354, 3.186, 22.949], [7.0, 6.962, 16.233], [7.269, 10.195, 22.296], [8.836, 5.002, 21.912], [3.023, 6.716, 22.09], [8.574, 10.189, 24.018], [0.353, 6.691, 22.952], [0.352, 10.189, 22.96], [6.378, 8.445, 22.919], [1.066, 4.939, 24.725], [4.337, 4.984, 22.052], [4.367, 1.427, 22.068], [5.553, 10.294, 19.337], [7.527, 3.051, 18.177], [4.519, 3.133, 19.171], [2.363, 3.245, 18.592], [9.791, 8.444, 23.661], [8.61, 8.491, 19.593], [3.433, 4.945, 23.837], [2.867, 10.121, 22.012], [0.378, 3.508, 12.484], [5.747, 10.401, 17.351], [3.897, 6.508, 15.691], [8.612, 4.32, 14.306], [1.46, 6.828, 18.477], [5.356, 10.225, 21.561], [1.065, 1.444, 24.734], [7.105, 9.081, 16.607], [8.387, 10.451, 15.844], [5.328, 6.668, 21.179], [8.861, 8.561, 17.591], [2.104, 3.19, 23.885], [1.064, 8.438, 24.732], [3.479, 6.592, 18.472], [9.553, 1.484, 20.031], [2.859, 3.138, 22.076], [3.56, 4.585, 20.248], [5.309, 3.16, 21.373], [3.876, 2.149, 17.232], [2.014, 10.229, 19.787], [7.098, 0.66, 11.28], [6.99, 2.591, 16.28], [1.823, 3.25, 16.169], [10.221, 3.411, 19.784], [5.733, 8.999, 15.134], [3.795, 5.104, 13.13], [10.374, 10.044, 16.993], [5.322, 1.326, 15.679], [2.33, 2.386, 17.275], [10.537, 8.416, 12.675], [8.356, 2.775, 10.742], [8.499, 1.865, 14.783], [1.01, 5.427, 20.064], [9.585, 1.169, 12.287], [0.629, 9.096, 15.071], [8.952, 5.805, 16.085], [0.216, 7.934, 14.203], [6.029, 3.664, 12.503], [2.268, 5.317, 15.297], [1.606, 1.074, 17.552]]}, "run_times": ["melt and quench of 2 cells with the learned potential PET-MAD, 64 runs (166 atoms): 2,109 to 5,119 s each on 4 vCPUs (AMD EPYC, Intel Xeon).", "r²SCAN relaxation, 128 runs (166 atoms): 110 to 1,414 s each on 16 vCPUs (AMD EPYC, Intel Xeon).", "HSE06 single point, 4 runs (166 atoms): 738 to 1,141 s each on 16 vCPUs (Intel Xeon)."]}